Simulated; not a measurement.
{"formula": "Sr2ZnBiAs", "space_group": "Cmc2_1", "property": "refractive index and optical absorption", "method": {"name": "r²SCAN with spin–orbit coupling, by independent particles, with the shift that would give HSE06's gap without the coupling, and without excitons, local fields or phonons", "program": "dft", "known_error": "In our tests it missed 15 measured gaps of compounds of Tl, Pb or Bi by 0.4 eV on average, mostly too low, and eight refractive indices were 4% too high."}, "notes": ["Each transition is smeared by 0.1 eV, which limits how well an onset is placed.", "The remaining notes are on the crystal's structure and ground state.", "The ground state's two gaps alone don't show whether spin–orbit coupling has inverted the bands.", "Without spin–orbit coupling, the gap in r²SCAN+rVV10 of a compound of Pb, Bi or Po can be far wider than the real one, as it is in PbTe and Bi₂Te₃.", "With spin–orbit coupling a gap in r²SCAN+rVV10 is usually too narrow, unless the bands are inverted, so it needn't be nearer the real one than the gap without."], "caution": "Some of these results are doubtful; see the notes after them.", "structure": {"cell": {"a": 4.458, "b": 18.652, "c": 7.344}, "sites": [["Sr", "4a", 0, 0.0098, 0], ["Sr", "4a", 0, 0.1928, 0.246], ["Zn", "4a", 0, 0.3733, 0.07], ["Bi", "4a", 0, 0.166, 0.7514], ["As", "4a", 0, 0.4284, 0.7709]], "relaxed_in": "r²SCAN+rVV10", "starting_structure": "a calculated one from the Open Quantum Materials Database"}, "values": {"refractive_index_at_long_wavelengths": 3.22, "electronic_permittivity": 10.3, "refractive_index_at_589_nm": 3.85, "refractive_index_at_589_nm_by_polarisation": {"along a": 3.86, "along b": 3.8, "along c": 3.95}, "birefringence_at_long_wavelengths": 0.418, "birefringence_at_589_nm": 0.153, "abbe_number": null, "onset_of_direct_absorption_at_1_per_μm_eV": 1.18, "onset_above_band_gap_eV": 0.81, "onset_of_direct_absorption_at_10_per_μm_eV": 1.78, "direct_absorption_at_589_nm_per_μm": 18, "efficiency_of_an_ideal_solar_cell_0.5_μm_thick_by_direct_absorption_percent": 5.6}, "ground_state": {"method": "r²SCAN+rVV10", "program": "dft", "energy_above_hull_meV_per_atom": 3, "magnetic_order": "none"}, "notes_on_the_results": {"notes": ["Every transition is moved up by 0.16 eV, which without the coupling would make the least direct gap 0.86 eV, as in HSE06. The coupling narrows r²SCAN's least direct gap by 0.19 eV, to 0.51 eV, which the shift makes 0.67 eV. It narrows r²SCAN's band gap by 0.21 eV, and the same change turns the 0.58 eV in HSE06 into 0.37 eV.", "Direct absorption that is under 1 per μm, but can still matter in a thick piece, begins at the least direct gap of 0.67 eV.", "Some polarisation reaches 1 per μm at 0.80 eV, and at 1.33 eV all of them do, a spread of 0.53 eV. By axis, it is first reached at 0.80 eV along a, 1.33 eV along b and 1.14 eV along c. In between, the strongest absorption falls back to 1.0 per μm, at 1.04 eV.", "Up to 8 eV, the mean ε₂, smoothed, has a peak of 13 at 2.6 eV.", "Light of 589 nm lies above the direct gap, so the index there is the real part of a complex one, which we haven't tested and which can change fast with the wavelength. The mean index doesn't rise from 656 nm to 486, where it is 3.88 and 3.85, so it has no Abbe number.", "Sunlight (AM1.5G) offers 67.2 mA/cm² above the band gap of 0.37 eV, of which a film 500 nm thick on a mirror, with no reflection at its front, absorbs 47.4 by direct transitions. With only the radiative loss of a perfect absorber with that gap, a film's efficiency would be 5.6%.", "Without the coupling, by the same functional and shift, absorption would reach 1 per μm at 1.46 eV, which is 0.88 eV above its band gap of 0.58 eV; the spread between polarisations would be 0.66 eV; at 589 nm the absorption would be 16 per μm and the index 3.96; a film's efficiency would be 10.4%.", "The coupling could be strong enough here to have inverted the bands, which this crystal's symmetry wouldn't show. If it has, this isn't an ordinary insulator's spectrum.", "The remaining notes are on the crystal's structure and ground state.", "The crystal's relaxation moved far from the starting structure."]}, "run_times": {"this_property": ["r²SCAN single point, 2 runs (10 atoms): 12 s (36 k-points) and 22 s (120 k-points) on 4 vCPUs (AMD EPYC).", "r²SCAN single point with band energies (10 atoms, 120 k-points, bands at 102 k-points): 19 s on 16 vCPUs (AMD EPYC).", "r²SCAN single point with band energies, 3 runs (10 atoms, 120 k-points): from 25 s (bands at 11 k-points) to 32 s (bands at 15 k-points) on 4 vCPUs (AMD EPYC), summing to 82 s.", "HSE06 single point with band energies (10 atoms, 48 k-points, bands at 2 k-points): 44 s on 16 vCPUs (AMD EPYC).", "r²SCAN+SOC single point with band energies (10 atoms, 48 k-points, with a search for the band edges over many further k-points): 29 s on 16 vCPUs (AMD EPYC).", "r²SCAN+SOC ground state and band symmetries (10 atoms, 144 k-points): 88 s on 16 vCPUs (AMD EPYC).", "r²SCAN+SOC single point with independent-particle optics (10 atoms, 135 k-points, 3,645-point k-mesh for the optics, 148 empty bands): 68 min on 32 vCPUs (AMD EPYC).", "r²SCAN single point with independent-particle optics (10 atoms, 135 k-points, 3,645-point k-mesh for the optics, 74 empty bands): 7.6 min on 16 vCPUs (AMD EPYC).", "r²SCAN single point with independent-particle optics (10 atoms, 135 k-points, 74 empty bands): 16 min on 4 vCPUs (AMD EPYC).", "Together these used 40 vCPU-hours."]}}